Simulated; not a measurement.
{"fragment": "Ni(cyclo[C(CHCH3)CHCHCHCH])", "formula": "NiC7H8", "face": "Ni(111)", "about": "Part of a network of reactions for the thermal atomic layer deposition of Ni on itself. The slab was cut from the crystal at rev-vdW-DF2's lattice (a = 3.497 Å), and is 6.1 Å thick, with its lowest 50% of atoms held. It's a magnet in rev-vdW-DF2, with up to 0.7 μB on an atom, and the learned potentials that proposed its structures take no spin. In rev-vdW-DF2's tests of this slab with Cl, CO and an adatom, a finer k-mesh than the energies' moved an energy of adsorption by up to 0.01 eV (0.8%), a wider cell (where the site was the same) by 0.007 eV (0.4%), and more held layers by 0.01 eV (0.6%), where the percentages are of those energies' mean size. r²SCAN+rVV10 makes the clean slab a stronger magnet than rev-vdW-DF2 does (0.81 μB an atom against 0.65), and can stand apart on it: counted from CH₄ and H₂, it puts a C atom 0.48 eV higher, against at most 0.13 on the pure metals without spin.", "method": "Plane-wave PAW DFT. rev-vdW-DF2 made the structures and vibrations, from starts that learned potentials proposed, and r²SCAN+rVV10, optB88-vdW and RPBE are single points on those structures. optB88-vdW is close kin to rev-vdW-DF2, so their agreement shows little, and RPBE has no dispersion, so it binds large fragments too weakly. A star marks what is adsorbed. Each fragment is alone in its cell on a clean face, where a film that grows is crowded and rough. Energies are electronic, with no zero-point energy unless they say so. The slab is Ni64, with its lowest 32 atoms held, in a cell of 0.85 nm² by 25 Å, with a dipole correction. Its k-mesh is 2×2 shifted for structures and 3×3 shifted for energies, which are extrapolated from a Gaussian smearing of 0.2 eV. Each energy had a search for lower electronic states. rev-vdW-DF2's also tested for a magnet, and the other methods have spin only where it found one. Free molecules and solids were relaxed in rev-vdW-DF2 too, in cells and meshes of their own, and each method has one cutoff for them and the slab. Atoms count as bonded within 1.22 times the sum of their covalent radii plus 0.1 Å, and hollows of different stacking aren't told apart. Wavenumbers are with the slab held still, so by the reduced mass the stretch of a bond to one of its atoms is too low, by up to about half where that atom is much the lighter.", "search": "The learned potential PET-MAD relaxed 112 starts, which were made by docking it at random sites. It then tried 96 changes to the lowest. Another learned potential relaxed 144 more starts. DFT relaxed 5 of the proposed structures.", "known_errors": ["Against 9 binding energies of H, O and small molecules on Ru, Rh and Ir, derived from measurements, the mean absolute error was 0.33 eV (29% of the mean size) in rev-vdW-DF2, 0.49 (43%) in r²SCAN+rVV10, 0.33 (29%) in optB88-vdW and 0.29 (25%) in RPBE. In rev-vdW-DF2, all of them were too strong. RPBE's error is mostly that of NH₃ and two alkanes, which it binds too weakly or not at all. In rev-vdW-DF2, 7 differences between them of over 0.2 eV (0.61 on average) were 25% off, and 100% had the right sign. So rev-vdW-DF2 missed our pass mark (0.2 eV and 25%, with differences under 50% off and 85% right in sign). Trends between faces are barely tested. No measured case had a halogen, a precursor or a large ligand, or was on Mo or a compound.", "In all 26 whole reactions that were checked against tabulated enthalpies (of metal halides, carbonyls and RuO₄), all four methods put the way from the gaseous precursor to the film too far uphill, by a mean 1.6 to 1.9 eV a molecule (47% to 57% of the mean size). Their spread doesn't show this error, and how it's shared among the steps is unknown.", "A random 75 early fragments were searched again, about three times as hard and from another seed. In rev-vdW-DF2 that found a state over 0.1 eV lower (3% of a mean formation energy) in 6 of them, by at most 0.8 eV. The larger ones among them had had about 50 to 65 starts on PET-MAD, where later ones have 112."], "first_starts_that_became_something_else_on_PET-MAD": {"Ni(CH3CHCCHCHCHCH)*": 4, "Ni(cyclo[CCH(CH3)CHCHCHCH])*": 1, "NiH(cyclo[CCCHCHCH])* + CH3C* + H*": 1}, "formation_energy_eV": {"reaction": "Ni(solid) + 7 CH4(g) → Ni(cyclo[C(CHCH3)CHCHCHCH])* + 10 H2(g)", "rev-vdW-DF2": 6.59, "r²SCAN+rVV10": 7.58, "optB88-vdW": 6.63, "RPBE": 9.26, "range": "2.67 eV, 36% of their mean size (0.99 eV without RPBE)", "signs": "agree"}, "in_rev-vdW-DF2": {"bonded": "Ni to 4 Ni; C to 1 Ni (×5)", "bonds_to_the_slab_Å": {"Ni1–Ni(s)": [2.23, 2.26, 2.6, 2.68], "C8–Ni(s)": [2.19], "C9–Ni(s)": [2.03], "C11–Ni(s)": [2.11], "C13–Ni(s)": [2.03], "C15–Ni(s)": [1.99]}, "own_bonds_Å": {"Ni1–C6": 1.92, "C2–C6": 1.52, "C6–C8": 1.45, "C8–C9": 1.46, "C9–C11": 1.44, "C11–C13": 1.46, "C8–C15": 1.47, "C13–C15": 1.47}, "bader_charge_e": -0.3, "bader_charges_e": {"Ni1": 0.15, "C2": 0.02, "C6": -0.15, "C8": -0.09, "C9": -0.12, "C11": -0.13, "C13": -0.12, "C15": -0.12}, "work_function_eV": {"clean": 5.33, "with_it": 3.95}, "d_band_centre_of_the_bonded_atoms_when_clean_eV": -1.46, "moment_of_the_cell_μB": {"clean": 41.45, "with_it": 40.24}, "largest_move_of_a_slab_atom_Å": 0.29, "wavenumbers_cm-1": "62 83 92 105 146 180 198 216 233 280 300 358 380 446 557 584 629 698 750 768 790 836 854 863 936 954 962 1013 1030 1037 1125 1187 1234 1267 1285 1304 1351 1381 1425 1431 2580 2904 2969 3001 3030 3043 3050 3083", "poses_and_their_eV_above_it_on_the_structures_mesh": [["Ni to 4 Ni; C to 1 Ni (×5)", 0.0], ["Ni to 4 Ni; C to 1 Ni (×5)", 0.02], ["Ni to 3 Ni; C to 1 Ni (×5)", 0.04], ["Ni to 3 Ni; C to 1 Ni (×4)", 0.1], ["Ni to 3 Ni; C to 1 Ni (×4)", 0.11]], "structure_Å": "Ni1 0.00 0.00 1.76; C2 1.29 -2.01 3.35; H3 0.22 -2.14 3.58; H4 1.59 -2.85 2.71; H5 1.85 -2.07 4.30; C6 1.55 -0.68 2.66; H7 1.18 0.22 3.27; C8 2.88 -0.41 2.15; C9 3.99 -1.36 2.07; H10 3.92 -2.39 2.42; C11 5.22 -0.62 1.99; H12 6.19 -1.03 2.29; C13 4.93 0.81 1.99; H14 5.58 1.54 2.47; C15 3.46 0.94 2.03; H16 2.98 1.80 2.52; Ni(s) -0.59 -1.12 -0.07; Ni(s) -1.76 1.07 0.05; Ni(s) 1.89 -0.99 0.28; Ni(s) 0.69 1.16 -0.05; Ni(s) 4.44 -1.15 0.10; Ni(s) 5.62 1.09 0.10; Ni(s) 3.16 1.15 0.08"}, "notes_on_the_results": {"doubts": ["It has a ring that lies on the slab, and holds its Ni by only one carbon, so it's well on the way to splitting."]}, "run_times": ["a search for a fragment's poses with the learned potential PET-MAD (80 atoms): 1,237 s on 16 vCPUs (Intel Xeon).", "relaxations with a learned potential, and not DFT (80 atoms): 31 s on one shared H100.", "rev-vdW-DF2 relaxation of a slab, 6 runs (64 to 80 atoms): 78 to 767 s each on 16 vCPUs (AMD EPYC, Intel Xeon).", "rev-vdW-DF2 single point on a slab, with a search for lower electronic states, 4 runs (64 to 80 atoms): 123 to 389 s each on 16 vCPUs (AMD EPYC, Intel Xeon).", "r²SCAN+rVV10 single point on a slab, with a search for lower electronic states, 2 runs (64 to 80 atoms): 859 to 1,523 s each on 16 vCPUs (AMD EPYC, Intel Xeon).", "optB88-vdW single point on a slab, with a search for lower electronic states, 2 runs (64 to 80 atoms): 463 to 542 s each on 16 vCPUs (Intel Xeon).", "RPBE single point on a slab, with a search for lower electronic states, 2 runs (64 to 80 atoms): 187 to 225 s each on 16 vCPUs (AMD EPYC, Intel Xeon).", "rev-vdW-DF2 force constants of an adsorbate by finite differences in the DFT code, 3 runs (80 atoms): 772 to 1,915 s each on 16 vCPUs (AMD EPYC, Intel Xeon)."]}